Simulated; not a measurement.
{"formula": "InP", "space_group": "F-43m", "property": "relaxed structure and ground state", "method": {"name": "PBE+D3", "program": "dft", "in_general": "The crystal is relaxed with density functional theory in a plane-wave PAW code, using PBE+D3, with spin. That is PBE, a GGA functional, with the D3(BJ) correction for dispersion forces. DFT starts from a learned potential's guess (PET-MAD or PET-OMat) where that lies near the starting structure, and from the starting structure too where the guess goes far. A few collinear magnetic orders are tried wherever a moment survives, and the relaxation keeps the starting symmetry unless such an order lowers it. All this is at 0 K, for perfectly ordered crystals, without zero-point energy, spin–orbit coupling or a Hubbard U."}, "structure": {"cell": {"a": 5.893}, "sites": [["In", "4a", 0, 0, 0], ["P", "4c", 0.25, 0.25, 0.25]], "relaxed_in": "PBE+D3", "starting_structure": "a measured one from the Crystallography Open Database", "before_relaxation": {"space_group": "F-43m", "cell": {"a": 5.869}, "sites": [["In", "4a", 0, 0, 0], ["P", "4c", 0.25, 0.25, 0.25]]}}, "values": {"volume_Å3_per_atom": 25.58, "density_g_per_cm3": 4.73, "formation_energy_eV_per_atom": -0.198, "band_gap_eV": 0.63, "least_direct_gap_eV": 0.63, "magnetic_order": "none"}, "measured": ["Measured at an unlisted temperature: a = 5.869 Å (Wyckoff, Crystal Structures, volume 1, 1963; COD 9008852). The relaxed volume is 1.2% larger."], "notes_on_the_results": {"notes": ["Relaxed InP: space group F-43m, 2 atoms in the primitive cell, 25.58 Å³ per atom, 4.73 g/cm³", "Neighbours: In has 4 P at 2.55 Å [InP₄ tetrahedron]. P has 4 In at 2.55 Å.", "Formation energy: −0.198 eV per atom, from fcc In (space group Fm-3m, not its usual form) and black P (space group Cmce; measured enthalpies start from red P or else from white P, which lies higher).", "Magnetism: no moments survive from a start with parallel spins.", "Band gap (PBE+D3): 0.63 eV, direct, at Γ."]}, "run_times": {"this_calculation": ["PBE+D3 single point, 2 runs (2 atoms): 4 s (9×9×9 k-mesh) and 5 s (6×6×6 k-mesh, spin-polarised) on 4 vCPUs (Intel Xeon).", "PBE+D3 relaxation (2 atoms, 7×7×7 k-mesh, 4 steps): 11 s on 4 vCPUs (Intel Xeon).", "PBE+D3 single point with band energies, 2 runs (2 atoms, 432 k-points): 3 s (bands at 2 k-points) and 6 s (bands at 96 k-points) on 4 vCPUs (Intel Xeon).", "s-dftd3, D3 dispersion energies at several volumes (2 atoms): 1 s on 4 vCPUs (AMD EPYC).", "Together these used 2.0 vCPU-minutes."]}}